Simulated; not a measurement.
{"material": "amorphous Ge₃₉Sn₈Te₅₃", "family": "infrared chalcogenide glasses", "design": {"base": "Te", "second": "Ge", "second_percent": 39, "third": "Sn", "third_percent": 8, "fourth": null, "fourth_percent": 0}, "nominal_atomic_percent": {"Ge": 39.0, "Sn": 8.0, "Te": 53.0}, "method": "One cell of this glass, which learned potentials quenched from the melt and DFT then relaxed. One cell's values scatter about the glass's. The melts were cooled under a load, which was chosen to bring six trial glasses near their measured densities. So fast a quench leaves more disorder than a real glass has, and the composition may really crystallise or unmix. VASP then calculated the cells in r²SCAN+rVV10 at one k-point, without spin. A learned potential proposes how the ions follow a strain or a field, and directions in which it slides are pinned. That can leave one cell's modulus a fifth too high. The moduli are Voigt's averages, an upper bound. Neighbours are counted within 0.4 Å of the sum of their covalent radii but not across four-membered rings, and their means are over the atoms. The mean bond length averages each kind of bond's median. The formation energy is from the elements' crystals and molecules, with no correction. The electrons' responses are plain r²SCAN's. The spectrum is of independent electrons on a finer mesh, with the empty bands raised by HSE06's shift. Tauc's line is fitted where α is 100,000 to 400,000 per cm. The index is at 1550 nm, from that spectrum alone. The index leaves out the defects' absorption, below the Tauc gap or under 0.25 eV in r²SCAN. A nearly gapless cell's index can be a fifth from the others'.", "check_against_measurements": {"summary": "Against measurements on chalcogenide films and glasses, this method's mean error, and its root-mean-square error in a change, were: density 3% low and 4% (32 cases, and 1 with no value); Young's modulus 14% low and 20% (32 cases); index 7% high and 11% (18 cases); dielectric constant κ 4% high and 24% (8 cases, and 2 with no value); Tauc gap 22% low and 29% (27 cases). Over amorphous materials of all sorts, they were 1% high and 2% for 50 bond lengths, and 1% high and 13% for 53 coordination numbers. Between like materials the Tauc gap did no better than predicting no change. There were too few cases to judge dielectric constant κ. No formation energy or thermal conductivity was compared.", "properties": {"density": {"bar": "met", "least_change_taken_as_resolved": "10%"}, "Young's modulus": {"bar": "missed, with an error in a change of 20%, against a bar of 13% and 44% for predicting no change", "least_change_taken_as_resolved": "22%"}, "refractive index": {"bar": "missed, with an error in a change of 11%, against a bar of 3.5% and 22% for predicting no change", "least_change_taken_as_resolved": "13%"}, "mean bond length": {"bar": "missed, with an error in a change of 2.7% among films, against a bar of 2% and 22% for predicting no change", "least_change_taken_as_resolved": "4%"}, "mean coordination number": {"bar": "missed, with an error in a change of 13% (15% among films), against a bar of 10% and 69% for predicting no change", "least_change_taken_as_resolved": "17%"}}, "failed": {"Tauc gap, between like materials": "an error in a change of 29%, against a bar of 9% and 24% for predicting no change"}}, "atoms_in_the_cell": {"Ge": 39, "Sn": 8, "Te": 53}, "density_g_per_cm3": 5.55, "youngs_modulus_gpa": 26.403, "mean_coordination": 2.96, "mean_bond_length_angstrom": 2.757, "formation_energy_ev_per_atom": 0.033, "refractive_index": 4.63, "bulk_modulus_gpa": 18.169, "shear_modulus_gpa": 10.496, "hse06_gap_between_levels_at_gamma_ev": 0.281, "failures": ["It gave no response to a field. Its gap in r²SCAN is under 0.25 eV, which is too narrow for a finite field."], "structure_from_the_learned_potential": {"cubic_cell_side_angstrom": 14.603, "positions_angstrom": {"Ge": [[1.449, 8.935, 12.607], [4.39, 12.206, 12.21], [12.885, 14.471, 6.996], [0.186, 6.223, 9.322], [5.01, 1.813, 3.309], [1.534, 8.765, 0.893], [5.679, 10.104, 2.182], [13.607, 5.585, 0.886], [9.038, 12.416, 1.51], [3.239, 8.296, 4.576], [11.28, 0.764, 12.829], [5.35, 1.269, 10.014], [6.737, 0.629, 13.664], [10.116, 10.618, 0.104], [2.553, 9.518, 8.429], [10.386, 9.296, 5.92], [1.629, 0.731, 6.048], [12.689, 14.268, 0.165], [1.791, 14.071, 1.276], [12.154, 10.611, 7.183], [4.078, 8.538, 1.094], [11.396, 6.852, 0.786], [3.787, 2.945, 8.882], [6.754, 3.14, 10.926], [13.242, 3.522, 11.731], [8.922, 5.481, 7.409], [7.605, 6.576, 0.926], [5.939, 4.742, 5.064], [5.21, 1.315, 5.76], [8.522, 9.362, 13.182], [11.756, 3.409, 2.978], [0.78, 12.155, 13.357], [9.098, 11.825, 9.814], [5.205, 9.223, 11.25], [10.001, 1.151, 9.445], [9.085, 12.929, 5.607], [13.919, 10.628, 0.125], [6.561, 12.291, 1.434], [3.534, 5.191, 11.696]], "Sn": [[12.352, 6.588, 5.438], [12.948, 10.105, 10.765], [6.172, 8.673, 7.32], [4.967, 13.399, 6.786], [1.633, 11.79, 6.625], [13.065, 3.241, 7.703], [11.523, 0.299, 3.123], [4.148, 4.516, 0.944]], "Te": [[0.471, 0.162, 13.417], [13.648, 7.849, 12.38], [0.893, 8.721, 3.667], [4.246, 0.437, 12.24], [1.164, 11.261, 10.937], [7.096, 2.834, 6.598], [4.856, 10.369, 4.666], [1.649, 3.698, 10.282], [6.589, 3.463, 13.489], [5.454, 7.404, 13.82], [14.016, 1.476, 4.996], [3.444, 7.268, 6.968], [12.94, 3.064, 0.449], [10.345, 0.584, 5.989], [14.302, 12.463, 2.074], [7.135, 7.684, 10.098], [14.014, 4.868, 3.356], [1.458, 6.122, 0.032], [9.947, 9.465, 10.856], [10.519, 11.942, 3.651], [9.522, 6.837, 13.512], [13.981, 9.005, 8.249], [5.383, 5.043, 9.592], [4.866, 10.877, 8.966], [6.969, 14.277, 8.838], [9.322, 0.355, 1.043], [3.073, 11.862, 0.012], [6.859, 12.038, 13.411], [0.159, 5.411, 6.739], [11.726, 9.254, 1.786], [10.856, 4.068, 5.955], [12.332, 5.204, 9.852], [2.678, 13.543, 4.467], [10.143, 5.577, 2.677], [4.567, 6.722, 2.967], [2.631, 2.654, 2.653], [13.522, 12.146, 5.563], [11.945, 12.027, 13.289], [7.748, 6.702, 5.345], [6.855, 13.481, 4.498], [8.509, 10.836, 7.184], [10.638, 7.497, 7.925], [2.928, 7.69, 10.684], [1.517, 14.149, 8.351], [12.66, 1.151, 10.522], [6.751, 3.629, 2.627], [11.634, 12.453, 9.049], [8.039, 9.037, 2.153], [9.264, 3.677, 10.353], [3.07, 2.966, 6.287], [9.115, 14.486, 11.674], [5.149, 14.57, 1.385], [10.77, 3.407, 13.051]]}}, "structure_relaxed_by_dft": {"cubic_cell_side_angstrom": 14.667, "positions_angstrom": {"Ge": [[1.506, 9.127, 12.665], [4.357, 12.042, 12.225], [12.843, 14.472, 7.069], [14.656, 6.641, 9.493], [5.102, 1.715, 3.322], [1.593, 8.814, 0.879], [5.68, 10.18, 2.25], [13.767, 5.642, 0.88], [9.109, 12.592, 1.567], [3.219, 8.33, 4.685], [11.419, 0.818, 12.655], [5.343, 1.085, 9.866], [6.576, 0.484, 13.478], [10.204, 10.804, 0.114], [2.688, 9.66, 8.675], [10.336, 9.383, 5.749], [1.678, 0.757, 6.094], [12.851, 14.497, 0.099], [1.841, 14.225, 1.231], [12.095, 10.659, 7.121], [4.16, 8.514, 1.149], [11.631, 7.08, 0.946], [3.665, 2.784, 8.857], [6.68, 2.972, 10.846], [13.135, 3.587, 11.644], [9.07, 5.496, 7.417], [7.722, 6.681, 1.191], [5.939, 4.694, 5.135], [5.246, 1.217, 5.807], [8.643, 9.387, 13.309], [11.717, 3.529, 2.951], [0.794, 12.369, 13.326], [8.946, 11.513, 9.713], [5.395, 9.057, 11.481], [9.872, 0.822, 9.41], [9.105, 13.115, 5.919], [14.002, 10.799, 0.051], [6.625, 12.356, 1.478], [3.669, 5.087, 11.711]], "Sn": [[12.663, 6.676, 5.395], [12.881, 10.263, 10.881], [6.271, 8.487, 7.539], [4.992, 13.277, 6.749], [1.647, 11.798, 6.625], [13.186, 3.489, 7.81], [11.478, 0.427, 3.149], [4.068, 4.506, 1.088]], "Te": [[0.542, 0.352, 13.407], [13.753, 8.009, 12.431], [0.919, 8.876, 3.69], [4.14, 0.165, 12.042], [1.252, 11.371, 10.913], [7.119, 2.821, 6.695], [4.883, 10.367, 4.779], [1.76, 3.484, 10.521], [6.253, 3.413, 13.355], [5.572, 7.209, 14.032], [14.014, 1.553, 5.278], [3.431, 7.308, 7.066], [12.739, 3.27, 0.322], [10.479, 0.805, 6.024], [14.33, 12.68, 1.991], [7.196, 7.434, 10.159], [14.132, 4.729, 3.322], [1.528, 6.136, 14.589], [10.028, 9.279, 10.935], [10.537, 12.213, 3.76], [9.671, 6.892, 13.821], [14.008, 9.163, 8.375], [5.331, 4.836, 9.45], [5.075, 10.805, 9.227], [7.107, 14.189, 8.785], [9.304, 0.497, 1.149], [3.045, 11.95, 0.014], [6.829, 12.041, 13.473], [0.309, 5.595, 6.945], [11.844, 9.518, 1.835], [11.058, 4.18, 5.921], [12.248, 5.487, 9.925], [2.701, 13.613, 4.478], [10.373, 5.929, 2.928], [4.568, 6.708, 3.094], [2.666, 2.615, 2.84], [13.593, 12.186, 5.561], [12.052, 12.197, 13.315], [7.731, 6.67, 5.41], [6.936, 13.557, 4.524], [8.331, 10.612, 7.098], [10.747, 7.577, 7.717], [3.02, 7.725, 10.791], [1.666, 14.183, 8.363], [12.706, 1.222, 10.212], [6.763, 3.634, 2.69], [11.415, 12.442, 8.985], [8.097, 9.173, 2.264], [9.166, 3.42, 10.17], [3.094, 3.003, 6.213], [9.207, 14.392, 11.785], [5.177, 14.619, 1.287], [10.619, 3.42, 12.844]]}}, "run_times": ["melt and quench on a learned NEP in LAMMPS, and an anneal on PET-MAD-S 1.6, 6 runs (100 atoms): 862 to 1,307 s each on 4 vCPUs (AMD EPYC, Intel Xeon).", "r²SCAN+rVV10 relaxation in VASP, 6 runs (100 atoms): 350 to 1,597 s each on 16 vCPUs (AMD EPYC, Intel Xeon).", "a step, with no result, 4 runs: 56 to 72 s each on 16 vCPUs (Intel Xeon).", "r²SCAN+rVV10 elastic constants in VASP, 6 runs (100 atoms): 606 to 1,033 s each on 16 vCPUs (AMD EPYC, Intel Xeon).", "HSE06 levels in VASP, 4 runs (100 atoms): 178 to 338 s each on 16 vCPUs (AMD EPYC, Intel Xeon).", "r²SCAN optical spectrum in VASP, 4 runs (100 atoms): 369 to 575 s each on 16 vCPUs (AMD EPYC, Intel Xeon)."]}